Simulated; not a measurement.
{"formula": "Li4ScSbO6", "space_group": "C2", "property": "Bader charges", "method": {"name": "r²SCAN, with Bader's analysis of the density", "program": "our DFT code", "known_error": "In our tests on over 100 crystals, our DFT code's and VASP's mean charges of an element differed by 0.01 e in the median, and by about 0.3 e at most, in perchlorates, where our DFT code's match a calculation with all the electrons."}, "notes": ["A Bader charge is not an oxidation state: in a salt it's usually smaller, and in an alloy it also counts how the atoms share the space.", "Our own script averages the atoms' charges, and gives any maximum of the density on a bond between two like atoms of a non-metal or metalloid to those atoms.", "The values leave out spin–orbit coupling.", "The remaining notes are on the crystal's structure and ground state.", "The gap in r²SCAN is typically 20 to 30% too narrow, by our tests."], "structure": {"cell": {"a": 5.264, "b": 9.088, "c": 5.191, "beta": 110.01}, "sites": [["Li", "2a", 0, 0, 0], ["Li", "2a", 0, 0.3165, 0], ["Li", "2a", 0, 0.6467, 0], ["Li", "2b", 0, 0.1562, 0.5], ["Sc", "2b", 0, 0.8233, 0.5], ["Sb", "2b", 0, 0.4889, 0.5], ["O", "4c", 0.2255, 0.6484, 0.7364], ["O", "4c", 0.2349, 0.4849, 0.2705], ["O", "4c", 0.2422, 0.3361, 0.7334]], "relaxed_in": "r²SCAN", "starting_structure": "a calculated one from the Open Quantum Materials Database"}, "values": {"mean_charges_e": {"Li": 0.9, "Sc": 2.07, "Sb": 2.99, "O": -1.45}, "mean_basin_volumes_Å3": {"Li": 3.1, "Sc": 8.1, "Sb": 8.8, "O": 14.6}}, "ground_state": {"method": "r²SCAN", "program": "our DFT code", "energy_above_hull_meV_per_atom": 8, "magnetic_order": "none"}, "run_times": {"this_property": ["Our DFT code, r²SCAN single point with Bader charges (12 atoms, 7×7×7 k-mesh): 28 s on 4 vCPUs (Intel Xeon)."]}}